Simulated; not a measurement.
{"formula": "EuSn(PO4)2", "space_group": "C2/m", "property": "orbital make-up of the electronic states", "method": {"name": "r²SCAN, with Löwdin's projections of the states", "program": "our DFT code", "known_error": "In our tests on 61 crystals, our DFT code and VASP agreed within 0.05 eV on a centre and 1 point on a share nine times in ten, but another choice of orbitals often changes a share by 10 to 60% of itself, and typically moves a centre by 0.1 eV, or by 0.3 for an early metal's d and 0.7 for a metal's p."}, "notes": ["Our DFT code projects the states on free atoms' orbitals, made orthogonal by Löwdin's method, and our own script averages over energy, so counts and shares are approximate.", "A shell's centre is the mean energy of the middle 80% of its filled states, over all its element's atoms, and its marks are the means around their 10% and 90% points. Its count includes its share of the bonds, so a formally empty shell has one too.", "Energies are from the Fermi level, and states are counted down to −12 eV, or −17 for Sn 5s. A shell may have gaps between its marks, so its centre is a mean and needn't be a level. Weight in a distant band can pull a mark far out, and the centre too.", "Densities of states are of both spins, and are converged to about 5%, except beside narrow peaks and in dips. Those at the Fermi level are averaged over about 0.1 eV, so beside a steep edge they take in its tail.", "The rest of the states lies in shells that aren't named, such as most elements' outer s, or in no orbital, as between the atoms. Most metals' empty p shells aren't projected on, so their neighbours' counts and shares take in part of that weight.", "The d shell of Eu is wide enough to take in part of the neighbours' states, so its weight in the filled states and at the Fermi level can be too high.", "These states are calculated without spin–orbit coupling, which would split Eu 4f and Sn 5p.", "The remaining notes are on the crystal's structure and ground state.", "r²SCAN can make the volume of a compound of divalent Eu 5% too small.", "r²SCAN can choose the wrong magnetic order in a metal."], "caution": "Some of these results are doubtful; see the notes after them.", "values": {"filled_shells": {"Eu 5d": {"electrons_per_atom": 0.6, "centre_eV": -7.25, "lower_mark_eV": -9.7, "upper_mark_eV": -5.3}, "Eu 4f": {"electrons_per_atom": 7.0, "centre_eV": -0.11, "lower_mark_eV": -0.2, "upper_mark_eV": 0.0}, "Sn 5s": {"electrons_per_atom": 0.6, "centre_eV": -12.53, "lower_mark_eV": -14.2, "upper_mark_eV": -7.3}, "Sn 5p": {"electrons_per_atom": 0.7, "centre_eV": -9.58, "lower_mark_eV": -11.4, "upper_mark_eV": -6.8}, "P 3p": {"electrons_per_atom": 1.0, "centre_eV": -9.42, "lower_mark_eV": -10.9, "upper_mark_eV": -7.1}, "O 2p": {"electrons_per_atom": 4.7, "centre_eV": -7.05, "lower_mark_eV": -10.0, "upper_mark_eV": -5.1}}, "states_at_the_fermi_level_per_eV_per_atom": null, "mean_states_per_eV_per_atom_in_ranges_from_the_fermi_level": {"−1.5 to 0 eV": 0.39, "−0.3 to 0 eV": 1.94, "0 to 0.3 eV": 0.024, "0 to 1.5 eV": 0.11}, "shares_at_the_fermi_level_percent": {"Eu 4f": 98, "O 2p": 1, "the rest": 1}, "states_at_the_fermi_level_per_eV_per_atom_of_its_element": null}, "structure": {"cell": {"a": 8.071, "b": 5.261, "c": 7.534, "beta": 93.47}, "sites": [["Eu", "2a", 0, 0, 0], ["Sn", "2c", 0, 0, 0.5], ["P", "4i", 0.3686, 0, 0.7193], ["O", "4i", 0.2458, 0, 0.5565], ["O", "4i", 0.2992, 0, 0.9003], ["O", "8j", 0.0203, 0.259, 0.2966]], "relaxed_in": "r²SCAN", "starting_structure": "a calculated one, made by putting other elements into a structure from the Materials Project or the Crystallography Open Database and relaxing it with the learned potential PET-OMat"}, "ground_state": {"method": "r²SCAN", "program": "our DFT code", "energy_above_hull_meV_per_atom": 16, "magnetic_order": "ferromagnetic", "kind_of_order_is_decided_in_this_method": false}, "notes_on_the_results": {"notes": ["What a shell has below the lowest energy that is counted, as in the 2s bands of N, O and F, is left out, so its count can be short. That limit may run through a band here, so the marks and centres of Sn 5p, P 3p and O 2p may depend on it.", "No value is given for the states at the Fermi level, since the states vary too steeply with energy there for an average to describe them.", "Within 1.5 eV of the Fermi level the density of states, per eV and atom and averaged over about 0.1 eV, is highest (2.75) at −0.10 eV. It stays above half of that from −0.23 to −0.03 eV. Unaveraged, it is under 0.002, as in a gap or a very light band, from about −4.56 to −0.21 eV.", "The remaining notes are on the crystal's structure and ground state.", "Another structure of this formula, one built by analogy with a form of SrSnP₂O₈, in space group C2/c, lies 6 meV per atom below the crystal.", "Going by its formulas, the lowest mixture of competing phases holds more trivalent Eu than the crystal does. r²SCAN binds that ion too weakly, and so puts the crystal too low against that mixture.", "The magnetic order is undecided, since the lowest states are too close to rank with confidence.", "r²SCAN puts europium's filled 4f states too high, which often closes a gap, and then makes its magnetic order unreliable. In that functional the crystal's electrons nearly fill whole bands, so the real one may well be a semiconductor."]}, "run_times": {"this_property": ["Our DFT code, r²SCAN single point with density of states (12 atoms, 320 k-points, 2,025-point k-mesh for the density of states, spin-polarised): 2.4 min on 16 vCPUs (Intel Xeon)."]}}